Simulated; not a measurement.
{"formula": "PaPu2Zn6", "space_group": "R-3m", "property": "optical response and colour of a metal", "method": {"name": "r²SCAN", "program": "dft", "known_error": "In our tests on 21 metals, its reflectance near 633 nm missed the measured one by 4 percentage points in the median, but by 19 to 28 in copper, TiN and AuAl₂, and in an earlier test by 38 in VN."}, "notes": ["The spectrum is that of independent particles, without local fields or spin–orbit coupling. The free electrons' damping isn't calculated, but taken as 0.1 eV. The transitions between bands are smeared by 0.1 eV, and their lifetimes, which would smooth peaks and dips, are left out.", "A reflectance is a flat surface's at normal incidence, and the colour is that of its mirror reflection in daylight. They and ε are means over polarisations. The film is free-standing and has that mean ε, and the sunlight is AM1.5G. The sphere is far smaller than the wavelength, and a value for a range is a mean over photon energy.", "These are the figures of the magnetic order that is given, and can change much with that order. The plasma energy and colour can be far off if the moments are false. Correlation, which makes the electrons of a narrow f band heavier, is left out, so the real plasma energies are probably lower. r²SCAN misplaces the f levels of Pa and Pu, so the transitions from or to them are unreliable.", "The lowest plasmon is taken as the first energy at which ε₁ rises through zero with an ε₂ under 2, or under 5 if that zero is sharp. The strongest peak of energy loss can lie far higher. Over 8 eV ε₁ often grazes zero, so the plasmon can be many eV wide, and another zero could have counted. Its energy hasn't been tested against measurement.", "The remaining notes are on the crystal's structure and ground state.", "Few compounds of Pa have been made, so a missing competing phase is likelier than usual.", "A partly filled 5f shell has several states in r²SCAN, and a calculation can end in one that is up to 0.1 eV per atom above the lowest, with another gap and another ranking of the magnetic orders. In our tests, r²SCAN's volumes for metals with moments on uranium, plutonium or americium ran from 6% too small to 15% too large.", "DFT can miss strong correlation in the 5f bands of protactinium and plutonium, so the real states at the Fermi level may be quite different.", "r²SCAN can give a metal moments that are too large, or that the real one lacks, and can choose the wrong order."], "caution": "The crystal's structure or ground state is in some doubt; see the notes after the results.", "values": {"unscreened_plasma_energy_of_free_electrons_eV": 3.02, "least_unscreened_plasma_energy_over_polarisations_eV": 2.55, "polarisation_of_plasmon_and_onset": "along c", "lowest_plasmon_eV": 14.07, "interband_onset_eV": null, "reflectance_percent": {"450 nm": 60, "550 nm": 62, "633 nm": 61, "650 nm": 61}, "permittivity_at_633_nm": {"ε1": -3.2, "ε2": 32}, "interband_ε2": {"0.5 eV": 57, "0.75 eV": 45, "1 eV": 43, "1.25 eV": 39, "1.5 eV": 39, "2 eV": 31, "3 eV": 15, "5 eV": 7.6}, "plasmonic_quality_−ε1/ε2_at_633_nm": 0.1, "colour_CIELAB": {"L*": 83, "a*": -1, "b*": 1, "C*": 1}, "sunlight_absorbed_by_an_opaque_piece_percent": 38, "daylight_through_a_10_nm_film_percent": 15, "width_of_hyperbolic_range_eV": 0.0, "absorption_of_a_small_sphere_in_water_um2_per_um3": {"400 to 700 nm": 13, "700 to 1350 nm": 3.5}, "mean_interband_ε2_from_800_to_2500_nm": 43}, "structure": {"cell": {"a": 8.141, "c": 8.727}, "sites": [["Pa", "3a", 0, 0, 0], ["Pu", "6c", 0, 0, 0.3249], ["Zn", "18g", 0.3303, 0, 0.5]], "relaxed_in": "r²SCAN", "starting_structure": "a calculated one from the Alexandria database"}, "ground_state": {"method": "r²SCAN", "program": "dft", "energy_above_hull_meV_per_atom": 0, "magnetic_order": "ferromagnetic"}, "notes_on_the_results": {"notes": ["The free electrons' plasma energy is 3.02 eV (2.5 across c and 3.8 along c). The plasmon is given for light polarised along c, where the crystal conducts best. That polarisation's ε₁ first rises through zero at 0.67 eV, but with an ε₂ of 52 that is too damped to count as a plasmon. The lowest zero that is sharp, or has little loss, is the plasmon at 14.07 eV.", "For light polarised along c, the ε₂ of the transitions between bands is already over 1 at 0.3 eV, the lowest energy that is looked at, so no onset is given. A clear window, in which it stays under 1 just above the plasmon, is looked for only where the plasmon lies under 5 eV.", "At 633 nm, by axis, ε is 0.52 + 25i across c and −11 + 44i along c. Depending on the polarisation, it reflects 57% across c and 70% along c, a contrast of 12 points by the unrounded values.", "The absorption of a small sphere of it in water has no strong, clear peak between 0.5 and 5 eV, but rises to 63 μm² per μm³ by 5 eV. The sphere's plasmon needs ε₁ near −3.5 and a small ε₂.", "From 0.32 eV to 0.66 eV, ε₁ is negative for one polarisation and positive for another, and that is the widest of several such stretches. But to count as hyperbolic it has to be larger in size than ε₂ in both, and no such range is 0.05 eV wide. Within that stretch it comes nearest at 0.46 eV, where ε is 17 + 60i across c and −23 + 75i along c.", "The remaining notes are on the crystal's structure and ground state.", "The ground state's moments on protactinium and plutonium are the spins alone, without the orbital moments that spin–orbit coupling brings. The real moments on protactinium and plutonium, and their order, may be quite different, and in many such metals they vanish.", "Spin–orbit coupling takes the ground state's density of states at the Fermi level from 0.41 to 0.49 per eV per atom."]}, "run_times": {"this_property": ["r²SCAN single point with independent-particle optics (9 atoms, 704 k-points, 85 empty bands, k·p interpolation between the k-points, spin-polarised): 2.3 h on 16 vCPUs (Intel Xeon)."]}}